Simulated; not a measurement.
{"formula": "YRh2Ir3", "space_group": "P6/mmm", "property": "optical response and colour of a metal", "method": {"name": "r²SCAN", "program": "dft", "known_error": "In our tests on 21 metals, its reflectance near 633 nm missed the measured one by 4 percentage points in the median, but by 19 to 28 in copper, TiN and AuAl₂, and in an earlier test by 38 in VN."}, "notes": ["The spectrum is that of independent particles, without local fields or spin–orbit coupling. The free electrons' damping isn't calculated, but taken as 0.1 eV. The transitions between bands are smeared by 0.1 eV, and their lifetimes, which would smooth peaks and dips, are left out.", "A reflectance is a flat surface's at normal incidence, and the colour is that of its mirror reflection in daylight. They and ε are means over polarisations. The film is free-standing and has that mean ε, and the sunlight is AM1.5G. The sphere is far smaller than the wavelength, and a value for a range is a mean over photon energy. The dip is the lowest clear local minimum from 390 to 750 nm, and its place is only rough.", "The lowest plasmon is taken as the first energy at which ε₁ rises through zero with an ε₂ under 2, or under 5 if that zero is sharp. The strongest peak of energy loss can lie far higher. Over 8 eV ε₁ often grazes zero, so the plasmon can be many eV wide, and another zero could have counted. Its energy hasn't been tested against measurement."], "structure": {"cell": {"a": 5.219, "c": 4.307}, "sites": [["Y", "1a", 0, 0, 0], ["Rh", "2c", "1/3", "2/3", 0], ["Ir", "3g", 0.5, 0, 0.5]], "relaxed_in": "r²SCAN", "starting_structure": "a calculated one from the Alexandria database"}, "values": {"unscreened_plasma_energy_of_free_electrons_eV": 5.59, "least_unscreened_plasma_energy_over_polarisations_eV": 5.3, "polarisation_of_plasmon_and_onset": "along c", "lowest_plasmon_eV": 9.54, "interband_onset_eV": null, "reflectance_percent": {"450 nm": 60, "550 nm": 66, "633 nm": 67, "650 nm": 68}, "permittivity_at_633_nm": {"ε1": -11, "ε2": 22}, "dip_in_reflectance": {"wavelength_nm": 400, "reflectance_percent": 56}, "interband_ε2": {"0.5 eV": 116, "0.75 eV": 85, "1 eV": 66, "1.25 eV": 44, "1.5 eV": 33, "2 eV": 22, "3 eV": 15, "5 eV": 7.5}, "plasmonic_quality_−ε1/ε2_at_633_nm": 0.49, "colour_CIELAB": {"L*": 85, "a*": -2, "b*": 5, "C*": 5}, "sunlight_absorbed_by_an_opaque_piece_percent": 29, "daylight_through_a_10_nm_film_percent": 18, "width_of_hyperbolic_range_eV": 0.0, "absorption_of_a_small_sphere_in_water_um2_per_um3": {"400 to 700 nm": 13, "700 to 1350 nm": 2.9}, "mean_interband_ε2_from_800_to_2500_nm": 65}, "ground_state": {"method": "r²SCAN", "program": "dft", "energy_above_hull_meV_per_atom": 87, "magnetic_order": "none"}, "notes_on_the_results": {"notes": ["The free electrons' plasma energy is 5.59 eV (5.3 across c and 6.1 along c). The plasmon is given for light polarised along c, where the crystal conducts best. That polarisation's ε₁ first rises through zero at 7.88 eV, but with an ε₂ of 3.0 that is too damped to count as a plasmon. With such a loss a zero counts only if its width is under a fifth of its energy, and this one's width is 2.51 eV. The lowest zero that is sharp, or has little loss, is the plasmon at 9.54 eV.", "For light polarised along c, the ε₂ of the transitions between bands is already over 1 at 0.3 eV, the lowest energy that is looked at, so no onset is given. A clear window, in which it stays under 1 just above the plasmon, is looked for only where the plasmon lies under 5 eV.", "At 633 nm, by axis, ε is −5.9 + 24i across c and −21 + 20i along c. Depending on the polarisation, it reflects 61% across c and 77% along c, a contrast of 15 points by the unrounded values.", "The absorption of a small sphere of it in water has no strong, clear peak between 0.5 and 5 eV, but rises to 64 μm² per μm³ by 5 eV. The sphere's plasmon needs ε₁ near −3.5 and a small ε₂.", "From 7.88 eV to 8 eV, the highest that is looked at, ε₁ is negative for one polarisation and positive for another. But to count as hyperbolic it has to be larger in size than ε₂ in both, and no such range is 0.05 eV wide. Within that stretch it comes nearest at 7.96 eV, where ε is −0.82 + 3.6i across c and 0.10 + 3.4i along c."]}, "run_times": {"this_property": ["r²SCAN single point with independent-particle optics (6 atoms, 810 k-points, 111 bands, k·p interpolation between the k-points): 1.9 min on 4 vCPUs (Intel Xeon)."]}}